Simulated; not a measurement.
{"formula": "MgB4", "space_group": "Pnma", "property": "phonon-limited carrier mobility", "of": {"carriers": "electrons"}, "method": {"name": "Iterated Boltzmann equation with all phonons and electron–phonon matrix elements in PBEsol at the structure given, dipoles and quadrupoles included, on bands that our own script fitted to HSE06's, without spin–orbit coupling", "program": "ABINIT 10.8.3, and our DFT code for HSE06's bands", "known_error": "It leaves out defects, dopants, polarons and two-phonon scattering, and our tests, in which ten mobilities came out 0.7 to 3.2 times those measured, had no crystal with so narrow a gap."}, "notes": ["The conductivity mass is the harmonic mean over three axes.", "Values without an axis are means over directions."], "caution": "Some of these results are doubtful; see the notes after them.", "values": {"drift_mobility_300K_cm2_per_V_s": 93, "drift_mobility_by_axis_300K_cm2_per_V_s": {"a": 29, "b": 170, "c": 80}, "weighted_mobility_300K_cm2_per_V_s": 220, "diffusion_coefficient_300K_cm2_per_s": 2.4, "momentum_relaxation_time_300K_fs": 27, "acoustic_branches_share_of_resistance_to_nearest_5_percent": null, "conductivity_mass_300K_in_electron_masses": 0.52, "conductivity_mass_by_axis_300K_in_electron_masses": {"a": 2.5, "b": 0.24, "c": 0.78}, "density_of_states_mass_of_all_valleys_300K_in_electron_masses": 1.8, "effective_density_of_states_300K_1e19_per_cm3": 5.9, "modelled_seebeck_coefficient_at_1e18_per_cm3_300K_microvolt_per_K": -520, "modelled_highest_power_factor_300K_microwatt_per_cm_K2": 23, "electronic_permittivity": 10.8, "static_permittivity": 22.0, "highest_phonon_energy_meV": 141}, "structure": {"cell": {"a": 5.483, "b": 4.38, "c": 7.398}, "sites": [["Mg", "4c", 0.043, 0.25, 0.1386], ["B", "4c", 0.0521, 0.25, 0.6478], ["B", "4c", 0.2214, 0.25, 0.8477], ["B", "8d", 0.1328, 0.0581, 0.4372]], "relaxed_in": "r²SCAN", "starting_structure": "a measured one from the Crystallography Open Database"}, "ground_state": {"method": "r²SCAN", "program": "our DFT code", "energy_above_hull_meV_per_atom": 0, "magnetic_order": "none"}, "notes_on_the_results": {"notes": ["The mobility isn't shown to be converged with the carriers' mesh of wavevectors.", "The power factor isn't converged with the carriers' mesh of wavevectors.", "The electrons lie in four valleys near k = (0.3, 0, 0.44) in the cell's reciprocal vectors. The band's next minimum is 0.38 eV further from the gap, in two valleys near k = (0, 0.21, 0) in the cell's reciprocal vectors. The band nearest the gap holds 85% of the electrons, and the next bands hold the rest. The valleys' places and number are PBEsol's.", "The acoustic phonons (the three lowest branches) cause about 5% of the resistance, as found by a run with them alone.", "The permittivities are PBEsol's, with its gap widened by 0.35 eV, as much as HSE06 widens it between PBEsol's edges. 1/ε∞ − 1/ε₀, together with the polar phonons' energy, sets how strongly those of long wavelength scatter. At shorter wavelengths the scattering keeps more of PBEsol's own screening.", "The Seebeck coefficient and the power factor are from a model with these carriers alone, in which the conductivity is a power of the energy, fitted to the Boltzmann equation's solution. The power factor is the highest within the doping that the model covers, at about 6 × 10¹⁹ per cm³. The model leaves out scattering by dopants, screening by their carriers, and phonon drag. In our tests on 19 samples of seven crystals, within the doping that it covers, it gave 0.3 to 1.4 times the measured Seebeck coefficients, and typically 0.8 times. It gave 1.2 to 6 times four measured power factors. With a third as many wavevectors the power factor is 40% higher, so it isn't converged and is probably too high.", "With PBEsol's own bands (conductivity mass 0.54 mₑ) and electronic permittivity (11.8), the mobility would be about the same. With a third as many wavevectors for the carriers, the mobility is 49% higher, so the value isn't converged. That is for the mean. The coarser mesh gives 31 along a, 200 along b and 180 along c, so the mobility isn't converged in at least one direction. That coarser mesh, or one like it, gave the acoustic phonons' share and the values on PBEsol's own bands, which may be far off, so the share isn't among the values.", "The remaining notes are on the crystal's structure and ground state.", "In r²SCAN, a gap as narrow as this crystal's is often half the real one, or less."]}, "run_times": {"this_property": ["ABINIT, PBEsol search for band valleys with its ground state (20 atoms): 6.3 min on 32 vCPUs (Intel Xeon).", "ABINIT, PBEsol DFPT electron–phonon coupling with its ground state and iterative Boltzmann mobilities (20 atoms, 36-point q-mesh, k-meshes up to 16×50×14 near the band edge): 5.1 h on 60 vCPUs (AMD EPYC)."]}}